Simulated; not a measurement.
{"formula": "Ba2LaTaO6", "space_group": "C2/m", "property": "point defect", "of": {"defect": "K on Ba's site"}, "method": {"name": "HSE06 supercell at one k-point, with the atoms held where r²SCAN left them after a search in PBEsol, and corrected for its size", "program": "VASP 6.6.1, with our DFT code for the band gap and the permittivities, and pydefect 0.10.1 for the correction", "known_error": "Only two deep acceptors' levels were checked, which were 0.06 and 0.13 eV deeper than measured; it binds localised holes less deeply than our study in r²SCAN, by up to 2 eV in the widest gaps."}, "notes": ["Charges from +1 to −1 were calculated, in a supercell of 60 atoms whose images lie 10.5 Å apart. There, at one mean-value k-point, away from Γ, VASP relaxed ten defect structures with PBEsol, and then, with r²SCAN, the best at each charge that the defect held. A relaxation stops, often at its first step in the second functional, once it is predicted to gain under 4 meV more in the first or 8 meV in the second, and that gain is counted. One that runs out of steps may have up to 50 meV left. The size correction (after Kumagai and Oba) uses a static permittivity of 30 to 48 by axis.", "VASP then ran HSE06 on three of the defect's structures and on the perfect cell, with the atoms held. Those are the states that were stable in r²SCAN or might become so, and the hybrid hasn't tested any other charge. The valence-band top is the perfect cell's highest level, moved by r²SCAN's step from its k-point to the true top, and the gap of 5.1 eV is HSE06's by our DFT code. These values leave out spin–orbit coupling, which hardly changes the ground state's gap.", "This K has no valence electron left to give once the defect's charge is −1, so at +1 the further holes are on the host's atoms. Only the nearest neighbours are listed, so longer bonds may be left out.", "In such a compound of Ta, HSE06's gap may be too wide as well as too narrow, and the levels' depths err with it.", "The remaining notes are on the crystal's structure and ground state.", "In a wide-gap oxide of Ti, V, Nb, Ta, Mo or W, the gap in r²SCAN is typically 0 to 15% below the measured edge of absorption, by our tests."], "caution": "Some of these results are doubtful; see the notes after them.", "structure": {"cell": {"a": 10.533, "b": 6.094, "c": 6.169, "beta": 125.14}, "sites": [["Ba", "4i", 0.2479, 0, 0.7412], ["La", "2a", 0, 0, 0], ["Ta", "2d", 0, 0.5, 0.5], ["O", "4i", 0.2738, 0, 0.2023], ["O", "8j", 0.0394, 0.269, 0.3145]], "relaxed_in": "r²SCAN", "starting_structure": "a calculated one from the Materials Project"}, "values": {"host_band_gap_eV": 5.1, "stable_charges": [1, -1], "transition_levels": [{"charges": "+1/-1", "above_valence_band_eV": 0.93, "below_conduction_band_eV": 4.17}]}, "ground_state": {"method": "r²SCAN", "program": "our DFT code", "energy_above_hull_meV_per_atom": 0, "magnetic_order": "none"}, "notes_on_the_results": {"notes": ["As the Fermi level rises through the gap, the defect's charge goes from +1 to −1. (+1/−1) lies 0.93 eV above the valence-band top and 4.17 eV below the conduction-band bottom. It takes more than one electron at once (negative U), and there the charge 0 lies 0.24 eV higher.", "Counting from the valence-band top, the study from r²SCAN's energies, in the same gap, has (+1/0) at 0.81 eV; (0/−1) at 0.91 eV. That study's energy at a charge of 0 isn't plain r²SCAN's, whose self-interaction tends to spread a carrier. The trapped hole's energy is taken from its orbital, as calculated in the same structure without that carrier.", "At a charge of −1, it has 11 O at 2.82 to 3.42 Å, where Ba had 11 O at 2.70 to 3.38 Å. At a charge of +1, it has 10 O at 2.66 to 3.39 Å, where Ba had 9 O at 2.70 to 3.28 Å (of which 1 O is now 3.34 Å away), and lies 0.3 Å off the site, and one O atom has moved 1.0 Å towards the defect's site, and two O have formed a bond of 1.50 Å.", "At a charge of +1, HSE06 leaves a force of 0.7 eV/Å, net of any in the perfect cell, on an atom, so that state might gain up to some tenths of an eV by relaxing. With self-interaction taken out, the study in r²SCAN traps a hole 0.91 eV from the valence-band top, at a charge of 0. Methods can differ by half an eV or more on such a carrier, even on one structure."]}, "run_times": {"this_property": ["Our DFT code, r²SCAN single point (10 atoms, 60 k-points): 7 s on 4 vCPUs (AMD EPYC).", "Our DFT code, HSE06 single point with band energies (10 atoms, 3×3×3 k-mesh, bands at 8 k-points): 31 s on 16 vCPUs (AMD EPYC).", "Our DFT code, r²SCAN single point with band energies (10 atoms, 5×5×5 k-mesh, bands at 4 k-points): 15 s on 4 vCPUs (Intel Xeon).", "Our DFT code, r²SCAN DFPT Γ-point phonons, permittivity and Born charges with their ground state (10 atoms, 60 k-points, further k-points of its own for the field's response): 18 s on 16 vCPUs (AMD EPYC).", "pydefect, finite-size charge corrections, 22 runs: 2 to 3 s each on 4 vCPUs, summing to 45 s.", "Its runs, timed or not, include those on the perfect crystal, and the semilocal search for the defect's structures."]}}